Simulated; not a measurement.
{"formula": "Sc2Cr4Cu3C3", "space_group": "C2/c", "property": "magnetic ground state among collinear orders", "method": {"name": "r²SCAN", "program": "dft", "known_error": "On metals of V to Ni other than oxides and halides in our tests, it told rightly whether a magnet has a net moment or is an antiferromagnet in 82 of 96, made strong magnets' net moments 14% too large on average, and gave moments to 13 of 22 that have no magnetic order. Its competing phases and elements may have used any of our builds. Put on one zero, their energies agreed within 0.13 meV per atom in nine of ten, but about one magnetic run in fifty ended in another state."}, "notes": ["The moments are spins alone, and a site's is that within a sphere whose radius is about 0.4 of its atom's shortest bond.", "A label such as Cr1 counts that element's sites, in the structure's order.", "r²SCAN puts the magnetic metals Cr, Fe and Co too low in energy beside many of their compounds, so one that has been made can seem unstable, most of all where that element is among its competing phases.", "Plain r²SCAN's moments in the antiferromagnetic metals that we tested were about right where the measured ones are large, but 1 to 2 μB too high where those are about 2 μB or less. Plain r²SCAN also gives moments, small or large, to many metals that have no magnetic order."], "caution": "Some of these results are doubtful; see the notes after them.", "structure": {"cell": {"a": 8.854, "b": 5.106, "c": 13.051, "beta": 103.3}, "sites": [["Sc", "8f", 0.0396, 0.0772, 0.8832], ["Cr", "8f", 0.1102, 0.4096, 0.0783], ["Cr", "8f", 0.2295, 0.4204, 0.422], ["Cu", "4e", 0, 0.4203, 0.25], ["Cu", "8f", 0.2467, 0.1593, 0.2508], ["C", "4c", 0.25, 0.25, 0], ["C", "8f", 0.0881, 0.2604, 0.5008]], "relaxed_in": "r²SCAN", "starting_structure": "a calculated one from the Open Quantum Materials Database"}, "values": {"magnetic_order": "antiferromagnetic", "kind_of_order_is_decided_in_this_method": true, "net_moment_μB_per_formula_unit": 0.0, "site_moments_μB": {"Cr1": [1.42, -1.42], "Cr2": [1.4, -1.4], "C1": [0.21, -0.21], "C2": [0.09, -0.09]}, "list_of_orders": [{"order": "the ground state's order (spins opposed in all of the Cr1–Cr1 pairs at 2.63 Å, none of the Cr2–Cr2 pairs at 2.64 Å and all of the Cr1–Cr2 pairs at 4.36 Å)", "energy_meV_per_magnetic_atom": -20}, {"order": "spins opposed in all of the Cr1–Cr1 pairs at 2.63 Å, none of the Cr2–Cr2 pairs at 2.64 Å and none of the Cr1–Cr2 pairs at 4.36 Å", "energy_meV_per_magnetic_atom": -11.0}, {"order": "spins opposed in none of the Cr1–Cr1 pairs at 2.63 Å, none of the Cr2–Cr2 pairs at 2.64 Å and all of the Cr1–Cr2 pairs at 4.36 Å", "energy_meV_per_magnetic_atom": -4.9}, {"order": "parallel spins", "energy_meV_per_magnetic_atom": 0}]}, "ground_state": {"method": "r²SCAN", "program": "dft", "energy_above_hull_meV_per_atom": 65}, "notes_on_the_results": {"notes": ["By their coarse meshes of k-points, the list's energies can be several meV off.", "Spins are opposed in all of the Cr1–Cr1 pairs at 2.65 Å and in none of the Cr1–Cr2 pairs at 2.65 Å.", "This is the lowest state found from 59 collinear starts. The list's distances and energies, per Cr, are from rougher runs with fewer k-points, on the structure relaxed from parallel spins. With the two compared states relaxed and with the full k-points, this state lies 27 meV per Cr below parallel spins. The list leaves out further states, from −0.1 up."]}}